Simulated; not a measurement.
{"formula": "La3MgAl2O9", "space_group": "P-3m1", "property": "magnetic ordering temperature, exchange couplings and magnons", "method": {"name": "r²SCAN linear response, with a classical Monte Carlo", "program": "The DFT code and UppASD 6.0.2"}, "notes": ["These values belong to the calculated collinear order, which may well not be the real one, and another order would have others.", "The spins are turned slightly, with all the electrons free to relax, and the energy is mapped on E = −Σ J e·e over pairs of unit vectors, so a positive J favours parallel spins.", "The Curie–Weiss temperature is much rougher than an ordering temperature, and can have the wrong sign where couplings compete.", "A coupling's neighbours are the number of such pairs that an atom of its first site has, on average.", "An element's sites are numbered as they come in the structure.", "The remaining notes are on the crystal's structure and ground state.", "r²SCAN can give a metal moments that are too large, or that the real one lacks, and can choose the wrong order."], "caution": "Some of these results are doubtful; see the notes after them.", "values": {"curie_temperature_K": 98, "mean_field_temperature_K": 129, "curie_weiss_temperature_K": 129, "model_keeps_the_order": true, "magnon_bandwidth_meV": 608, "mean_spins_with_what_they_induce_μB": {"O2": 0.16}, "chief_couplings": [{"pair": "O2–O2", "distance_Å": 2.61, "neighbours": 2, "J_meV": 5.69}, {"pair": "O2–O2", "distance_Å": 2.79, "neighbours": 2, "J_meV": 4.31}, {"pair": "O2–O2", "distance_Å": 2.83, "neighbours": 2, "J_meV": 1.75}, {"pair": "O2–O2", "distance_Å": 3.85, "neighbours": 2, "J_meV": 0.63}, {"pair": "O2–O2", "distance_Å": 3.98, "neighbours": 1, "J_meV": -0.08}, {"pair": "O2–O2", "distance_Å": 4.68, "neighbours": 4, "J_meV": -0.79}, {"pair": "O2–O2", "distance_Å": 5.31, "neighbours": 2, "J_meV": 1.18}, {"pair": "O2–O2", "distance_Å": 5.4, "neighbours": 4, "J_meV": 2.13}, {"pair": "O2–O2", "distance_Å": 5.4, "neighbours": 3, "J_meV": 0.11}, {"pair": "O2–O2", "distance_Å": 8.01, "neighbours": 2, "J_meV": 0.88}]}, "structure": {"cell": {"a": 5.402, "c": 6.667}, "sites": [["La", "1a", 0, 0, 0], ["La", "2d", "1/3", "2/3", 0.3381], ["Mg", "1b", 0, 0, 0.5], ["Al", "2d", "1/3", "2/3", 0.8389], ["O", "3e", 0.5, 0, 0], ["O", "6i", 0.1722, 0.8278, 0.6748]], "relaxed_in": "r²SCAN", "starting_structure": "a calculated one from the Alexandria database"}, "ground_state": {"method": "r²SCAN", "program": "dft", "energy_above_hull_meV_per_atom": 77, "magnetic_order": "ferromagnetic", "kind_of_order_is_decided_in_this_method": false}, "notes_on_the_results": {"notes": ["No d or f shell in it has a moment of over 0.25 μB, so the model takes the atoms with the largest moments for its spins. Such moments needn't act as rigid spins, so its temperatures may be far off.", "An oxide or a halide without a gap is often a false metal, whose couplings can be far from the real crystal's.", "In this calculation it is a metal.", "All of one atom's couplings add up to: O2 +33.3 meV. The model fades them out between 12 and 24 Å, and each sum is of the faded ones, though the chief couplings are given whole.", "In the model this order is stable against every small turn, so no spiral, canting or other order lies lower.", "Moments this small change their size as they turn, which the model leaves out, so the temperatures may be wrong by a factor of two or more.", "The magnons are from linear spin-wave theory without anisotropy, and the stiffness D of ħω = Dq² is 776 meV Å², the geometric mean of three principal values that run from 470 to 1000. That is an exchange stiffness A of 1.8 pJ/m. But the long waves depend too much on distant couplings for that to be given as a value. The higher magnons would be broadened by the electrons' spin flips. The model holds these small moments at a fixed size, so its magnons may be far off.", "The response is on a k-mesh of 486 points, with a smearing of 0.1 eV.", "A metal's distant couplings converge slowly. In our test on 142 metals of up to 16 atoms, by the force theorem, a k-mesh 1.5 times as fine, with the couplings faded out by 36 Å, changed the mean-field temperature by a median 1%. It changed those stiffnesses and magnon speeds that we would give as values by a median 3%, and one in ten by over 14%, and it reversed the order's stability against small turns in 9 of the metals.", "The remaining notes are on the crystal's structure and ground state.", "The magnetic order is undecided, since a rougher run with opposed spins, which are slight within the atomic spheres, ended near or below parallel spins and wasn't followed up.", "The ground state's Fermi level lies about 0.2 eV below a gap of about 3.7 eV, with 1 hole between them for every 15 atoms. The crystal's carriers and moments are those of holes in its anions' p bands. A functional without exact exchange spreads such holes too far, and so can a hybrid on the same symmetric structure. A real crystal would probably trap them, on single anions or in bonds between two, and not be a magnetic metal."]}, "run_times": {"this_property": ["r²SCAN single point (15 atoms, 100 k-points, spin-polarised, light settings): 13 s on 4 vCPUs (Intel Xeon).", "r²SCAN single point with exchange couplings (15 atoms, 486 k-points, spin-polarised): 21 min on 8 vCPUs (Intel Xeon).", "UppASD, classical Heisenberg Monte Carlo temperature scan with the model's ground state and spin waves (6 spins and 6,177 couplings per cell, supercells of some thousands of spins): 5.7 min on 4 vCPUs (AMD EPYC).", "Together these used 3.2 vCPU-hours."]}}